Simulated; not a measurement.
{"material": "anatase TiO₂ with 2 Mg for Ti and 4 Sb for Ti in 12 formula units, in the lowest arrangement found, stress-free", "wanted": "its permittivity, soft modes and gap, as a capacitor's dielectric", "series": ["anatase TiO₂ with 2 Mg for Ti and 4 M for Ti in 12 formula units, in the lowest arrangement found, stress-free: M changes", "anatase TiO₂ with 2 Mg for Ti in 12 formula units, made neutral, in the lowest arrangement found, stress-free: what makes it neutral changes", "anatase TiO₂ with n times 1 Mg for Ti and 2 Sb for Ti, in the lowest arrangement found, stress-free: the share changes", "anatase TiO₂ with 2 M for Ti and 4 Sb for Ti in 12 formula units, in the lowest arrangement found, stress-free: M changes"], "method": "Plane-wave PAW DFT in VASP 6.6.1 (a patched build, r10), at 0 K and without spin, in a neutral periodic cell, Ti₆Mg₂Sb₄O₂₄. It has a cutoff of 600 eV, mostly the GW potentials, a correction for Pulay stress, and 16 k-points, moved a quarter of a step off Γ. The learned potential PET-MAD relaxed all 626 distinct arrangements of the added and missing atoms. It then searched for distortions from 222 shaken starts, and PBEsol relaxed its lowest 6 minima and went on from the lowest. The arrangements had two searches, of which the second and longer favoured symmetric ones, and replaced the first only if PBEsol put it 3 meV per formula unit lower. As the cell repeats, its added Mg and Sb atoms form endless sheets of sites under 4 Å apart. Each functional relaxed the atoms and the lattice itself, and went on downhill wherever a vibration at Γ was unstable, alone or with a strain, whose stiffness was taken from the learned potential. So only distortions with this cell's period were tried. Force constants are by central differences: along all 105 directions in PBEsol, and along the soft and polar ones (15 in r²SCAN+rVV10 and 18 in the LDA) in the others, with PBEsol's between the rest. Optical permittivities and Born charges are by perturbation theory, which VASP doesn't have for meta-GGAs. So each permittivity that is labelled r²SCAN+rVV10 has that functional's structure and forces, but PBEsol's optical part and Born charges on that structure. For fields of 1 MV/cm, the atoms are relaxed at fixed strain under the field's forces on their zero-field Born charges, with the symmetry that the field leaves. Gaps are on a finer mesh through Γ. A hybrid's is for the r²SCAN+rVV10 structure, as PBEsol's gap there plus the hybrid's change from it on a coarse mesh. The dielectric-dependent hybrid is PBE0 with its share of exact exchange set to 1 over PBEsol's mean optical permittivity there.", "definitions": "Permittivities are relative and at fixed strain, for one domain with classical ions at 0 K, and have no part from moving walls, hopping defects or carriers. a, b and c are the conventional axes of the ideal anatase structure, as this cell deforms them. Where it shears them, values along a, b and c are along the three perpendicular directions that lie nearest to them. A mean is a third of the trace. A numerical range is for every force constant being 0.1 eV/Å² stiffer or softer, and a permittivity is given as over a value where a direction that carries a dipole is too flat to resolve. The permittivity between two fields is the change in electric displacement over the change in field, each applied to the relaxed cell. An axis's soft mode is the lowest transverse vibration that gives at least a tenth of the ions' permittivity along it, or else the one that gives most. Where several give about a tenth, a slight change in the forces can change which that is. A negative frequency is an imaginary one. A polar distortion is one that allows a polarisation which the ions on their ideal sites wouldn't, and may be only a dopant's off-centring. Shifts are from the nearest ideal sites, less the anions' mean shift. Their polarisation has no part from the electrons, and includes that of the atoms that move around a dopant or vacancy, which isn't ferroelectricity. Space groups hold within 0.012 Å, and coordinations are Hoppe's effective ones. A cell's framework is the bonds of the cations on Ti's sites, up to 1.3 times each one's mean length. The cell counts as its phase while it keeps most of the ideal framework's bonds, gains few others, and keeps roughly its shape, so it may be tilted, distorted, or rebuilt around a dopant.", "known_errors": ["Against measurements, where the first method is judged by marks that were set beforehand. In these checks alone, a cell with any polar distortion counts as having a 1/ε of 0, since none of the measured crystals is ferroelectric.", "1/ε of rutile, anatase, SnO₂ and GeO₂ at room temperature, in r²SCAN+rVV10, PBEsol and the LDA: 7 values are off by a mean 27%, 31% and 21%, or with signs −23%, −31% and −19% (mark 20%). That misses.", "1/ε of rutile, titanates and BaZrO₃ under 50 K, in r²SCAN+rVV10, PBEsol and the LDA: 6 values are off by a mean 32%, 49% and 31%, or with signs −27%, −49% and −2.7% (mark 20%). That misses.", "1/ε between undoped oxides or their axes, in r²SCAN+rVV10, PBEsol and the LDA: 20 changes are off by 23%, 24% and 26% of their mean size (mark 50%); the sign is right in 20, 20 and 20 of 20 (mark 80%). That passes. Scored again afterwards, with each polar cell's own permittivity: 20 changes are off by 24%, 26% and 26% of their mean size; the sign is right in 20, 19 and 20 of 20.", "1/ε with doping or alloying, in rutile, perovskites and MgO, where Al in rutile has only a sign, in r²SCAN+rVV10, PBEsol and the LDA: 7 changes are off by 132%, 122% and 136% of their mean size (mark 50%); the sign is right in 8, 5 and 7 of 10 (mark 80%). That misses. Scored again afterwards, with each polar cell's own permittivity: 7 changes are off by 62%, 72% and 63% of their mean size; the sign is right in 8, 6 and 7 of 10.", "SrTiO₃'s permittivity between ±1 MV/cm at room temperature, from a fit that is probably extrapolated, and which of two directions in rutile a field lowers more, in r²SCAN+rVV10, PBEsol and the LDA: 1 value is off by 39%, 54% and 17%, or with signs 39%, 54% and 17% (mark 30%); the sign is right in 1, 1 and 1 of 1 (mark 100%). That misses.", "Undoped oxides' soft modes at room temperature, in r²SCAN+rVV10, PBEsol and the LDA: 11 values are off by a mean 17%, 27% and 15%, or with signs −14%, −27% and −9% (mark 15%). That misses.", "Undoped oxides' lattice constants at room temperature, in r²SCAN+rVV10, PBEsol and the LDA: 12 values are off by a mean 0.2%, 0.3% and 1.2%, or with signs −0.2%, −0.3% and −1.2% (mark 0.5%). That passes.", "Undoped oxides' optical permittivity, which for the first method is PBEsol's on its structure, in r²SCAN+rVV10, PBEsol and the LDA: 7 values are off by a mean 15%, 16% and 15%, or with signs 15%, 16% and 15% (mark 10%). That misses.", "Undoped oxides' gaps, mostly optical ones, in HSE06, the dielectric-dependent hybrid, r²SCAN+rVV10, PBEsol and the LDA: 18 values are off by a mean 8%, 6%, 29%, 42% and 40%, or with signs −2.6%, 3.0%, −29%, −42% and −40% (mark 10%); 11 changes are off by 38%, 20%, 38%, 48% and 43% of their mean size (mark 50%); the sign is right in 10, 11, 10, 9 and 10 of 11 (mark 80%). That passes.", "A ferroelectric cell's permittivity is that of one frozen domain. So a dopant or strain that makes it more polar can lower it here, and yet raise it at room temperature, by bringing the Curie point nearer. No such permittivity has a check against measurements.", "A finer k-mesh moved a soft mode's force constant by up to 0.1 eV/Å² in rutile, anatase and SrTiO₃, which is about 3% of a permittivity of 100, and 30% of one of 1,000. Equivalent axes can differ by as much. Four cases were repeated whole on finer meshes, which moved their gaps by under 1%.", "In the first 63 repeats in Quantum ESPRESSO, with other potentials, PBEsol's 1/ε differed by a median 3%. Soft crystals differed more: KTaO₃'s permittivity was about 330 here and 2,500 there, and BaO's 109 and 75.", "A doped cell is one arrangement, and not an average over them. So the arrangement, and the cell's shape, can decide the sign of a change, and of a trend with the share.", "The learned potential slightly favours polar forms. Of the first 135 cells that were searched again from another seed, two ended lower, by 1 and 4 meV per formula unit. "], "static_permittivity_along_a_b_c": {"r²SCAN+rVV10": [31.0, 17.9, 15.5], "PBEsol": [35.9, 19.0, 16.3], "LDA": [28.2, 17.5, 15.3]}, "mean_static_permittivity": {"r²SCAN+rVV10": 21.5, "PBEsol": 23.7, "LDA": 20.3}, "principal_static_permittivities": {"r²SCAN+rVV10": [13.4, 19.8, 31.2], "PBEsol": [14.1, 20.9, 36.2], "LDA": [13.4, 19.3, 28.3]}, "optical_permittivity_along_a_b_c": {"PBEsol on the r²SCAN+rVV10 structure": [4.94, 4.86, 4.85], "PBEsol": [4.94, 4.87, 4.88], "LDA": [4.93, 4.85, 4.85]}, "along a (the most polarisable axis in PBEsol)": {"static_permittivity's_numerical_range": {"r²SCAN+rVV10": [30.4, 31.6], "PBEsol": [35.1, 36.8], "LDA": [27.7, 28.6]}, "permittivity_between_fields_of_±1_MV_per_cm": {"r²SCAN+rVV10": 30.8, "PBEsol": 35.2, "LDA": 28.0}, "polarisation_gained_in_each_field_uC_per_cm2": {"r²SCAN+rVV10": [2.63, 2.63], "PBEsol": [3.03, 3.03], "LDA": [2.39, 2.39]}, "energy_stored_in_each_field_J_per_cm3": {"r²SCAN+rVV10": [1.31, 1.31], "PBEsol": [1.49, 1.49], "LDA": [1.19, 1.19]}}, "soft_mode_along_a_b_c_per_cm": {"r²SCAN+rVV10": [104, 272, 387], "PBEsol": [99, 257, 374], "LDA": [104, 273, 389]}, "its_share_of_the_ions'_permittivity": {"r²SCAN+rVV10": [0.25, 0.11, 0.16], "PBEsol": [0.28, 0.14, 0.11], "LDA": [0.19, 0.27, 0.11]}, "the_cell's_lowest_and_highest_optical_vibration_per_cm": {"PBEsol": [97, 822]}, "gap_eV": {"r²SCAN+rVV10": 3.38, "PBEsol": 2.97, "LDA": 2.98, "HSE06": 4.64, "dielectric-dependent hybrid": 4.95}, "dielectric-dependent_hybrid's_share_of_exact_exchange": 0.205, "space_group": {"r²SCAN+rVV10": "P-1", "PBEsol": "P-1", "LDA": "P-1"}, "a_b_c_A": {"r²SCAN+rVV10": [3.857, 3.843, 9.694], "PBEsol": [3.862, 3.851, 9.768], "LDA": [3.827, 3.817, 9.683]}, "angles_deg": {"r²SCAN+rVV10": [89.9, 90.2, 90.0], "PBEsol": [89.9, 90.2, 90.0], "LDA": [89.9, 90.2, 90.0]}, "volume_per_formula_unit_A3": {"r²SCAN+rVV10": 35.92, "PBEsol": 36.32, "LDA": 35.37}, "mean_polar_shift_of_Ti_along_a_b_c_A": {"r²SCAN+rVV10": [0.0, 0.0, 0.0], "PBEsol": [0.0, 0.0, 0.0], "LDA": [0.0, 0.0, 0.0]}, "what_explains_them_in_r²SCAN+rVV10": {"by_element": {"Mg": {"mean_bond_A": 2.049, "shortest_bond_A": 1.988, "coordination": 5.9, "largest_shift_A": 0.05, "mean_PBEsol_born_charge_along_a_b_c_e": [2.21, 2.51, 2.4]}, "Ti": {"mean_bond_A": 1.947, "shortest_bond_A": 1.824, "coordination": 5.7, "largest_shift_A": 0.16, "mean_PBEsol_born_charge_along_a_b_c_e": [5.83, 5.08, 5.07]}, "Sb": {"mean_bond_A": 1.972, "shortest_bond_A": 1.931, "coordination": 6.0, "largest_shift_A": 0.05, "mean_PBEsol_born_charge_along_a_b_c_e": [4.94, 5.51, 4.92]}, "O": {"largest_shift_A": 0.11, "mean_PBEsol_born_charge_along_a_b_c_e": [-2.47, -2.4, -2.29]}}, "framework's_bonds": {"ideal": 72, "lost": 0, "new": 0}, "valence_edge": {"over_the_mean_potential_at_the_oxygen_cores_eV": 122.2, "elements'_shares": {"O": 0.97}}, "conduction_edge": {"over_the_mean_potential_at_the_oxygen_cores_eV": 125.57, "elements'_shares": {"Ti": 0.89, "O": 0.09}}}, "changes": {"from": "anatase TiO₂, stress-free", "1000 over the mean static permittivity": {"r²SCAN+rVV10": 25.6, "PBEsol": 22.9, "LDA": 26.8, "methods_agree_on_the_sign": "yes"}, "the permittivity between fields of ±1 MV/cm along the most polarisable axis": {"r²SCAN+rVV10": -26.5, "PBEsol": -27.4, "LDA": -25.1, "methods_agree_on_the_sign": "yes"}, "the gap, in eV": {"r²SCAN+rVV10": 0.83, "PBEsol": 0.83, "LDA": 0.87, "HSE06": 0.95, "dielectric-dependent hybrid": 1.45, "methods_agree_on_the_sign": "yes"}}, "r²SCAN+rVV10_structure": {"cell_A": [[7.713, 0.002, -0.012], [1.922, 5.768, 4.848], [1.919, -5.76, 4.84]], "fractional_positions": {"Mg": "0.0031 0.3358 0.6700; 0.3719 0.7476 0.7466", "Ti": "0.0132 0.0118 0.9938; 0.0018 0.6573 0.3259; 0.3618 0.0715 0.4229; 0.5046 0.6613 0.3367; 0.3732 0.4260 0.0907; 0.8704 0.4220 0.0799", "Sb": "0.4964 0.3332 0.6625; 0.4985 0.9984 0.0008; 0.8765 0.0849 0.4159; 0.8786 0.7501 0.7542", "O": "0.1084 0.1197 0.4504; 0.1014 0.4587 0.1323; 0.3966 0.5268 0.8751; 0.2785 0.2796 0.6173; 0.4808 0.2053 0.8737; 0.6040 0.1210 0.4551; 0.3987 0.2061 0.2011; 0.3984 0.8702 0.5267; 0.2736 0.6247 0.2843; 0.2666 0.9637 0.9663; 0.4818 0.5341 0.5294; 0.6042 0.4587 0.1263; 0.0965 0.8037 0.7994; 0.4818 0.8721 0.2065; 0.8932 0.5492 0.8872; 0.7686 0.2890 0.6222; 0.9766 0.2131 0.8899; 0.8932 0.2112 0.2101; 0.8942 0.8780 0.5430; 0.7708 0.6246 0.2904; 0.7710 0.9624 0.9615; 0.9784 0.5565 0.5416; 0.6064 0.7944 0.7944; 0.9763 0.8772 0.2156"}}, "run_times": ["a search with the learned potential PET-MAD (36 atoms): 189 s on 16 vCPUs (Intel Xeon).", "a search with the learned potential PET-MAD (36 atoms): 357 s on 32 vCPUs (Intel Xeon).", "PBEsol relaxation in VASP, 7 runs (36 atoms): 328 to 1,122 s each on 32 vCPUs (AMD EPYC, Intel Xeon).", "PBEsol forces on displaced atoms in VASP, 12 runs (36 atoms): 1,028 to 2,321 s each on 32 vCPUs (AMD EPYC, Intel Xeon).", "r²SCAN+rVV10 relaxation in VASP, 2 runs (36 atoms): 1,183 to 1,875 s each on 32 vCPUs (AMD EPYC, Intel Xeon).", "PBEsol permittivity and Born charges by perturbation theory in VASP, 2 runs (36 atoms): 2,640 to 2,931 s each on 32 vCPUs (AMD EPYC).", "r²SCAN+rVV10 forces on displaced atoms in VASP, 6 runs (36 atoms): 1,367 to 1,706 s each on 32 vCPUs (AMD EPYC, Intel Xeon).", "r²SCAN+rVV10 relaxation under constant forces in VASP (36 atoms): 1,923 s on 32 vCPUs (AMD EPYC).", "r²SCAN+rVV10 levels on a fine mesh in VASP (36 atoms): 711 s on 32 vCPUs (AMD EPYC).", "PBEsol relaxation under constant forces in VASP (36 atoms): 340 s on 32 vCPUs (Intel Xeon).", "PBEsol levels on a fine mesh in VASP, 2 runs (36 atoms): 450 to 519 s each on 32 vCPUs (AMD EPYC).", "LDA relaxation in VASP (36 atoms): 691 s on 32 vCPUs (AMD EPYC).", "LDA forces on displaced atoms in VASP, 4 runs (36 atoms): 491 to 2,501 s each on 32 vCPUs (AMD EPYC, Intel Xeon).", "LDA permittivity and Born charges by perturbation theory in VASP (36 atoms): 3,224 s on 32 vCPUs (AMD EPYC).", "LDA relaxation under constant forces in VASP (36 atoms): 318 s on 32 vCPUs (Intel Xeon).", "LDA levels on a fine mesh in VASP (36 atoms): 507 s on 32 vCPUs (AMD EPYC).", "HSE06 single point in VASP (36 atoms): 992 s on 32 vCPUs (AMD EPYC).", "dielectric-dependent hybrid single point in VASP (36 atoms): 829 s on 32 vCPUs (Intel Xeon)."]}